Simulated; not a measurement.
{"material": "ScPt on AlGaN₂(000-1)", "family": "contacts to nitride semiconductors", "design": {"semiconductor": "AlGaN2", "face": "(000-1)", "contact": "ScPt"}, "name": "ScPt on AlGaN₂(000-1)", "semiconductor": "AlGaN2", "semiconductor_face": "(000-1)", "contact": "ScPt", "contact_structure": "relaxed from COD 1523662", "contact_space_group": "Pm-3m", "spin": "none, so any magnetic order is left out", "terminating_element": null, "segregated_element": null, "method": "Periodic cells of alternating semiconductor and contact, each with two interfaces and its own orientation of the contact, which takes the strain. The learned potential PET-MAD chose each cell's endings and arrangement. Our DFT code then relaxed all but the semiconductor's middle in r²SCAN (PAW, 480 eV). A barrier joins r²SCAN's Fermi level to the bulk's HSE06 band edges through the electrostatic potential in that middle, with spin–orbit coupling in the valence edge. It is the named face's, and the interface energy is the mean of that face's and the opposite one's. The interface energy is against the bulk semiconductor and the strained contact, whose strain energy is the learned potential's, at the chemical potentials given, which are in the middle of any range that is left free, and against the pure element for any added atoms. That with no reservoir has each cell at the potentials that favour it least, of those that the two crystals allow with the difference between the two mixed elements held as given. A relaxation has settled once its forces are under 0.12 eV/Å and the next step promises under 0.03 eV, or once they are under 0.35 eV/Å and two steps have gained under 0.03 eV.", "check_against_measurements": {"summary": "This method failed its comparison with measurements on such contacts. Against published electron barriers of 13 contacts on GaN and AlN, it was 1.16 eV off (root mean square), though studies of n-type and p-type layers differ by more than that among themselves. Within one study, the difference between two contacts was 1.00 eV off, which is worse than the 0.42 eV of predicting none. AlGaN₂, BN, most compounds and interface energies are unchecked. That comparison came before the search was made to favour stoichiometric faces, and a rerun of most of its cases was still worse than predicting none. The calculated gaps of GaN and AlN are 3.15 and 5.61 eV, against a measured 3.43 (Liu et al., MRS Proceedings) and 6.02 (Physical Review B 82, 075208, 2010). So these values are this method's, and aren't known to be a real contact's.", "properties": {}}, "notes": ["across this face the ordered alloy is a stack of pure planes, and each face is tried with only three of its four endings, so which parent compound's layer the contact meets, and a surplus of up to a plane, needn't be a preference", "on this polar face the barrier is rough, as the potential's slope in the semiconductor's middle is followed in a straight line to the face", "every interface is clean and at 0 K; the search lets the outer 3 to 4 Å of each crystal mix, which for a reactive metal can take up most or all of the contact, as that may be only 11 Å thick", "the search is short and can miss the lowest arrangement, and the barriers have no image lowering or band bending", "the k-mesh is shifted to leave out the zone's centre, so states at a band's very edge aren't sampled; a negative barrier means that the Fermi level lies in the band, and its size is rough", "VASP supplied the band edges' small steps from the k-mesh to the true extrema, and the spin–orbit shift", "the two mixed elements' chemical potentials differ as the energies of formation of AlN and GaN do, or as nearly as the contact allows", "in choosing the cells, any more or less N than a stoichiometric face has was priced at whichever end of the semiconductor's range of chemical potentials favours it least", "AlGaN₂ is an ordered crystal, which stands for the alloy with equal parts", "the search could add or remove outer atoms, so the element that meets the contact needn't be the one that usually ends this face"], "caution": "Some of these results are doubtful; see the notes after them.", "electron_barrier_eV": 1.54, "hole_barrier_eV": 2.64, "hse06_band_gap_eV": 4.18, "interface_energy_J_per_m2": 0.52, "interface_energy_with_no_reservoir_J_per_m2": 1.49, "values_are": "means over the cells", "cells_without_a_result": 0, "barrier_standard_error_eV": 0.27, "barrier_standard_error_is": "from the 0.27 eV by which such a contact's cells usually scatter", "chemical_potentials_against_the_elements_eV": {"Al": -2.6, "Ga": -0.65, "N": -0.65, "Sc": -1.32, "Pt": -1.32}, "cells": [{"contact_face": "(111)", "contact_strains_percent": [3.4, 3.4], "area_angstrom2": 60.0, "formula": "Al31Ga29N63Pt18Sc22", "electron_barrier_eV": 1.54, "hole_barrier_eV": 2.64, "interface_energy_J_per_m2": 0.52, "rough_electron_barrier_at_the_opposite_face_eV": 2.02, "k_mesh": [4, 4, 1], "largest_force_eV_per_angstrom": 0.015, "relaxation_settled": true, "thickest_mixed_layer_angstrom": 2.0, "contact_atoms": 40, "contact_atoms_over_3.6_angstrom_from_the_semiconductors": 22, "structure_from_the_learned_potential": {"lattice_angstrom": [[6.291, 5.448, 0.0], [-7.864, 2.724, 0.0], [2.081, 2.159, 35.269]], "species": ["Pt", "Pt", "Pt", "Sc", "Sc", "Sc", "Pt", "Pt", "Pt", "Ga", "Sc", "Sc", "Al", "Al", "N", "N", "N", "N", "N", "Al", "Sc", "N", "N", "Al", "Ga", "Ga", "Ga", "N", "Ga", "Ga", "N", "N", "N", "N", "N", "N", "Ga", "Ga", "Al", "Al", "Al", "Al", "Al", "Al", "Al", "N", "N", "N", "N", "N", "N", "N", "Ga", "Ga", "Ga", "Ga", "Ga", "Ga", "Ga", "N", "N", "N", "N", "N", "N", "N", "Al", "Al", "Al", "Al", "Al", "Al", "Al", "N", "N", "N", "N", "N", "N", "N", "Ga", "Ga", "Ga", "Ga", "Ga", "Ga", "Ga", "N", "N", "N", "N", "N", "N", "N", "Al", "Al", "Al", "Al", "Al", "Al", "Al", "N", "N", "N", "N", "N", "N", "N", "Ga", "Ga", "Ga", "Ga", "Ga", "Ga", "Ga", "N", "N", "N", "N", "N", "N", "N", "Al", "Al", "Al", "Al", "Al", "Al", "Sc", "N", "N", "N", "N", "N", "N", "N", "Sc", "Sc", "Sc", "Pt", "Pt", "Pt", "Sc", "Sc", "Sc", "Pt", "Pt", "Pt", "Sc", "Sc", "Sc", "Pt", "Pt", "Pt", "Sc", "Sc", "Sc", "Pt", "Pt", "Pt", "Sc", "Sc", "Sc"], "cartesian_positions_angstrom": [[4.74, 3.966, -15.007], [1.375, 8.038, -14.589], [0.013, 3.355, -14.881], [-2.594, 4.319, -13.705], [1.569, 5.167, -13.468], [7.002, 6.409, -13.539], [2.752, 2.697, -12.951], [3.367, 7.144, -12.865], [-0.867, 6.402, -12.78], [4.557, 4.907, -12.754], [-4.776, 2.714, -10.978], [-1.557, 2.62, -10.685], [-0.008, 5.498, -10.479], [3.156, 5.463, -10.404], [3.077, 3.694, -9.828], [-6.392, 3.688, -9.996], [-3.195, 3.605, -9.976], [1.58, 6.332, -9.952], [0.086, 3.691, -10.019], [1.632, 2.764, -10.543], [-3.15, 5.531, -10.681], [-1.55, 0.771, -9.8], [-1.484, 6.357, -9.757], [-7.868, 2.628, -10.383], [1.571, 6.368, -7.957], [-3.16, 3.631, -7.995], [0.015, 3.635, -7.987], [1.56, 2.713, -7.294], [-1.561, 0.898, -7.863], [-1.567, 6.342, -7.837], [-3.159, 5.429, -7.271], [0.024, 0.004, -7.249], [3.134, 5.463, -7.258], [-4.722, 2.73, -7.308], [-1.571, 2.746, -7.317], [0.026, 5.428, -7.273], [-6.289, 3.632, -7.977], [3.139, 3.641, -7.889], [-4.719, 2.726, -5.393], [-3.152, 5.438, -5.371], [-1.572, 2.734, -5.394], [0.011, 5.439, -5.374], [0.012, 0.005, -5.359], [1.567, 2.719, -5.385], [3.14, 5.454, -5.365], [-6.282, 3.634, -4.808], [3.141, 3.632, -4.816], [-3.147, 3.625, -4.816], [-1.573, 6.35, -4.818], [-1.572, 0.914, -4.819], [0.0, 3.626, -4.814], [1.57, 6.361, -4.81], [-6.291, 3.632, -2.846], [3.145, 3.632, -2.846], [-3.145, 3.632, -2.846], [-1.573, 6.356, -2.846], [-1.573, 0.908, -2.846], [0.0, 3.632, -2.846], [1.573, 6.356, -2.846], [-4.718, 2.724, -2.178], [-3.145, 5.448, -2.178], [-1.573, 2.724, -2.178], [0.0, 5.448, -2.178], [0.0, 0.0, -2.178], [1.573, 2.724, -2.178], [3.145, 5.448, -2.178], [-4.718, 2.724, -0.286], [-3.145, 5.448, -0.286], [-1.573, 2.724, -0.286], [0.0, 5.448, -0.286], [0.0, 0.0, -0.286], [1.573, 2.724, -0.286], [3.145, 5.448, -0.286], [-6.291, 3.632, 0.286], [3.145, 3.632, 0.286], [-3.145, 3.632, 0.286], [-1.573, 6.356, 0.286], [-1.573, 0.908, 0.286], [0.0, 3.632, 0.286], [1.573, 6.356, 0.286], [-6.291, 3.632, 2.252], [3.145, 3.632, 2.252], [-3.145, 3.632, 2.252], [-1.573, 6.356, 2.252], [-1.573, 0.908, 2.252], [0.0, 3.632, 2.252], [1.573, 6.356, 2.252], [-4.718, 2.724, 2.919], [-3.145, 5.448, 2.919], [-1.573, 2.724, 2.919], [0.0, 5.448, 2.919], [0.0, 0.0, 2.919], [1.573, 2.724, 2.919], [3.145, 5.448, 2.919], [-4.717, 2.724, 4.812], [-3.146, 5.446, 4.805], [-1.575, 2.726, 4.802], [0.004, 5.451, 4.802], [0.004, 0.0, 4.805], [1.574, 2.721, 4.802], [3.145, 5.452, 4.806], [-6.291, 3.633, 5.401], [3.142, 3.634, 5.387], [-3.143, 3.632, 5.401], [-1.572, 6.352, 5.387], [-1.569, 0.911, 5.387], [0.0, 3.632, 5.382], [1.572, 6.354, 5.401], [-0.0, 3.634, 7.316], [3.133, 3.65, 7.33], [-1.58, 6.337, 7.331], [-1.551, 0.913, 7.33], [-3.158, 3.633, 7.359], [-6.284, 3.621, 7.359], [1.579, 6.368, 7.36], [-3.173, 5.462, 8.011], [-1.57, 8.143, 8.011], [3.17, 5.468, 8.01], [1.558, 2.734, 8.021], [-1.558, 2.734, 8.026], [-0.001, 5.432, 8.026], [-4.718, 2.725, 8.042], [-3.22, 5.524, 9.886], [-1.596, 8.069, 9.885], [3.249, 5.481, 9.885], [1.59, 2.742, 9.884], [-1.563, 2.706, 9.89], [-0.024, 5.453, 9.89], [-4.717, 2.724, 10.17], [3.083, 3.699, 10.53], [-1.598, 6.27, 10.536], [-1.483, 0.932, 10.536], [-2.974, 3.761, 10.577], [-6.485, 3.719, 10.569], [1.597, 6.144, 10.574], [0.001, 3.632, 10.763], [1.706, 4.72, 12.054], [0.098, 1.615, 12.053], [-1.806, 4.558, 12.072], [2.48, 2.662, 13.618], [-0.376, 6.231, 13.624], [-2.052, 2.013, 13.646], [-4.714, 2.72, 14.04], [4.734, 4.564, 13.95], [0.028, 3.626, 14.64], [2.274, 5.511, 14.85], [0.547, 0.743, 14.821], [-2.746, 4.647, 14.938], [2.702, 2.77, 16.124], [-2.194, 1.87, 16.164], [-0.605, 6.415, 16.128], [-4.79, 2.794, 16.793], [4.691, 4.645, 16.661], [-0.17, 3.726, 17.273], [2.003, 5.462, 17.752], [-2.684, 4.599, 17.943], [0.483, 1.028, 17.672], [2.559, 2.778, 18.981], [-2.146, 2.004, 19.032], [-0.524, 6.24, 18.898], [-4.772, 2.816, 19.664], [4.667, 4.66, 19.517], [-0.008, 3.574, 19.934]]}, "structure_relaxed_in_r2scan": {"lattice_angstrom": [[6.291, 5.448, 0.0], [-7.864, 2.724, 0.0], [2.006, 2.197, 35.301]], "species": ["Pt", "Pt", "Pt", "Sc", "Sc", "Sc", "Pt", "Pt", "Pt", "Ga", "Sc", "Sc", "Al", "Al", "N", "N", "N", "N", "N", "Al", "Sc", "N", "N", "Al", "Ga", "Ga", "Ga", "N", "Ga", "Ga", "N", "N", "N", "N", "N", "N", "Ga", "Ga", "Al", "Al", "Al", "Al", "Al", "Al", "Al", "N", "N", "N", "N", "N", "N", "N", "Ga", "Ga", "Ga", "Ga", "Ga", "Ga", "Ga", "N", "N", "N", "N", "N", "N", "N", "Al", "Al", "Al", "Al", "Al", "Al", "Al", "N", "N", "N", "N", "N", "N", "N", "Ga", "Ga", "Ga", "Ga", "Ga", "Ga", "Ga", "N", "N", "N", "N", "N", "N", "N", "Al", "Al", "Al", "Al", "Al", "Al", "Al", "N", "N", "N", "N", "N", "N", "N", "Ga", "Ga", "Ga", "Ga", "Ga", "Ga", "Ga", "N", "N", "N", "N", "N", "N", "N", "Al", "Al", "Al", "Al", "Al", "Al", "Sc", "N", "N", "N", "N", "N", "N", "N", "Sc", "Sc", "Sc", "Pt", "Pt", "Pt", "Sc", "Sc", "Sc", "Pt", "Pt", "Pt", "Sc", "Sc", "Sc", "Pt", "Pt", "Pt", "Sc", "Sc", "Sc", "Pt", "Pt", "Pt", "Sc", "Sc", "Sc"], "cartesian_positions_angstrom": [[4.706, 4.096, -14.984], [1.322, 8.082, -14.598], [-0.016, 3.453, -14.852], [-2.616, 4.408, -13.775], [1.592, 5.266, -13.478], [6.938, 6.497, -13.561], [2.701, 2.806, -12.927], [3.473, 7.251, -12.941], [-0.895, 6.476, -12.785], [4.546, 4.981, -12.709], [-4.784, 2.714, -10.974], [-1.555, 2.646, -10.704], [-0.019, 5.508, -10.515], [3.15, 5.438, -10.394], [3.075, 3.68, -9.797], [-6.385, 3.69, -9.968], [-3.198, 3.609, -9.962], [1.579, 6.327, -9.954], [0.085, 3.701, -10.001], [1.628, 2.762, -10.548], [-3.152, 5.538, -10.673], [-1.557, 0.783, -9.812], [-1.488, 6.366, -9.753], [-7.868, 2.642, -10.407], [1.569, 6.365, -7.973], [-3.162, 3.629, -8.002], [0.016, 3.641, -8.0], [1.554, 2.711, -7.279], [-1.562, 0.899, -7.885], [-1.567, 6.344, -7.85], [-3.156, 5.426, -7.258], [0.019, 0.004, -7.243], [3.133, 5.465, -7.254], [-4.726, 2.727, -7.305], [-1.569, 2.746, -7.313], [0.027, 5.431, -7.267], [-6.295, 3.633, -7.983], [3.136, 3.635, -7.882], [-4.719, 2.724, -5.4], [-3.15, 5.436, -5.373], [-1.572, 2.734, -5.403], [0.011, 5.439, -5.379], [0.009, 0.003, -5.364], [1.563, 2.718, -5.386], [3.14, 5.455, -5.371], [-6.283, 3.632, -4.799], [3.14, 3.632, -4.806], [-3.147, 3.624, -4.807], [-1.571, 6.35, -4.806], [-1.571, 0.915, -4.808], [-0.002, 3.628, -4.803], [1.57, 6.362, -4.801], [-6.291, 3.632, -2.846], [3.145, 3.632, -2.846], [-3.145, 3.632, -2.846], [-1.573, 6.356, -2.846], [-1.573, 0.908, -2.846], [0.0, 3.632, -2.846], [1.573, 6.356, -2.846], [-4.718, 2.724, -2.178], [-3.145, 5.448, -2.178], [-1.573, 2.724, -2.178], [0.0, 5.448, -2.178], [0.0, 0.0, -2.178], [1.573, 2.724, -2.178], [3.145, 5.448, -2.178], [-4.718, 2.724, -0.286], [-3.145, 5.448, -0.286], [-1.573, 2.724, -0.286], [0.0, 5.448, -0.286], [0.0, 0.0, -0.286], [1.573, 2.724, -0.286], [3.145, 5.448, -0.286], [-6.291, 3.632, 0.286], [3.145, 3.632, 0.286], [-3.145, 3.632, 0.286], [-1.573, 6.356, 0.286], [-1.573, 0.908, 0.286], [0.0, 3.632, 0.286], [1.573, 6.356, 0.286], [-6.291, 3.632, 2.252], [3.145, 3.632, 2.252], [-3.145, 3.632, 2.252], [-1.573, 6.356, 2.252], [-1.573, 0.908, 2.252], [0.0, 3.632, 2.252], [1.573, 6.356, 2.252], [-4.718, 2.724, 2.919], [-3.145, 5.448, 2.919], [-1.573, 2.724, 2.919], [0.0, 5.448, 2.919], [0.0, 0.0, 2.919], [1.573, 2.724, 2.919], [3.145, 5.448, 2.919], [-4.717, 2.722, 4.817], [-3.147, 5.443, 4.811], [-1.575, 2.724, 4.807], [0.004, 5.448, 4.807], [0.005, -0.003, 4.812], [1.574, 2.719, 4.807], [3.145, 5.45, 4.811], [-6.289, 3.632, 5.396], [3.141, 3.633, 5.382], [-3.143, 3.628, 5.396], [-1.572, 6.348, 5.382], [-1.567, 0.91, 5.382], [0.001, 3.63, 5.379], [1.572, 6.354, 5.397], [0.001, 3.629, 7.323], [3.133, 3.645, 7.337], [-1.578, 6.331, 7.338], [-1.55, 0.91, 7.337], [-3.156, 3.627, 7.367], [-6.281, 3.619, 7.366], [1.579, 6.364, 7.368], [-3.172, 5.453, 7.996], [-1.566, 8.14, 7.993], [3.17, 5.463, 7.996], [1.559, 2.729, 8.014], [-1.557, 2.73, 8.017], [0.003, 5.427, 8.015], [-4.717, 2.721, 8.041], [-3.212, 5.519, 9.885], [-1.601, 8.068, 9.88], [3.25, 5.465, 9.885], [1.585, 2.744, 9.893], [-1.555, 2.701, 9.898], [-0.026, 5.44, 9.896], [-4.716, 2.719, 10.188], [3.091, 3.686, 10.504], [-1.596, 6.274, 10.495], [-1.489, 0.922, 10.504], [-2.97, 3.757, 10.563], [-6.486, 3.713, 10.55], [1.601, 6.136, 10.555], [0.003, 3.627, 10.726], [1.712, 4.734, 12.081], [0.104, 1.583, 12.078], [-1.819, 4.558, 12.098], [2.455, 2.674, 13.647], [-0.344, 6.209, 13.588], [-2.025, 2.011, 13.654], [-4.696, 2.727, 14.092], [4.738, 4.554, 14.071], [0.021, 3.618, 14.626], [2.31, 5.551, 14.939], [0.575, 0.674, 14.818], [-2.821, 4.612, 15.019], [2.654, 2.818, 16.177], [-2.177, 1.91, 16.19], [-0.567, 6.402, 16.097], [-4.763, 2.795, 16.874], [4.742, 4.6, 16.802], [-0.084, 3.761, 17.241], [2.008, 5.576, 17.818], [-2.68, 4.683, 17.949], [0.462, 1.02, 17.685], [2.433, 2.934, 18.974], [-2.266, 2.091, 18.989], [-0.598, 6.505, 18.812], [-4.85, 2.982, 19.706], [4.587, 4.75, 19.604], [-0.127, 3.713, 19.889]]}}], "notes_on_the_results": {"notes": ["in cell 1 one or more of the contact's atoms have at least four N neighbours, as in their nitride, which the mixed layer's thickness can miss; the barrier is that of this reacted interface", "in its cell the two crystals have mixed, so the interface isn't abrupt: the barrier there is that of the mixed layer found, and not of the contact's own crystal and face, and the interface energy includes the heat of that reaction, as far as this thin cell and short search let it go", "the search could add or remove atoms at the chemical potentials given, as if from a reservoir, and the interface energy includes what that gained; had the two crystals been their only source, with pure elements left over or the alloy's proportions shifted, the same cells would give 1.49 J/m², or less if those elements reacted in turn"]}, "run_times": ["structure search with the learned potential PET-MAD, 3 runs (163 to 171 atoms): 554 to 1,020 s each on 16 vCPUs (AMD EPYC, Intel Xeon).", "r²SCAN relaxation in our DFT code (163 atoms): 338 s on 16 vCPUs (AMD EPYC).", "r²SCAN single point in our DFT code (163 atoms): 988 s on 16 vCPUs (AMD EPYC)."]}